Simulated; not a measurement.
{"formula": "PtPb", "space_group": "P6_3/mmc", "property": "relaxed structure and ground state", "method": {"name": "LAK", "program": "VASP 6.6.1", "in_general": "The crystal is relaxed with density functional theory in VASP, a plane-wave PAW code, using LAK, a meta-GGA functional, with spin. DFT starts from a learned potential's guess (PET-MAD or PET-OMat) where that lies near the starting structure, and from the starting structure too where the guess goes far. A few collinear magnetic orders are tried wherever a moment survives, and the relaxation keeps the starting symmetry unless such an order lowers it. All this is at 0 K, for perfectly ordered crystals, without zero-point energy, spin–orbit coupling, a Hubbard U or long-range dispersion forces. VASP gives the energies, forces and stresses, and our own optimiser moves the atoms and the cell, with the stress corrected for the finite cutoff."}, "structure": {"cell": {"a": 4.494, "c": 5.637}, "sites": [["Pt", "2a", 0, 0, 0], ["Pb", "2c", "1/3", "2/3", 0.25]], "relaxed_in": "LAK", "starting_structure": "a calculated one from the Materials Project", "before_relaxation": {"space_group": "P6_3/mmc", "cell": {"a": 4.327, "c": 5.525}, "sites": [["Pt", "2a", 0, 0, 0], ["Pb", "2c", "1/3", "2/3", 0.25]]}}, "values": {"volume_Å3_per_atom": 24.64, "density_g_per_cm3": 13.55, "formation_energy_eV_per_atom": -0.236, "band_gap_eV": 0.0, "magnetic_order": "none"}, "notes_on_the_results": {"notes": ["Relaxed PtPb: space group P6_3/mmc, 4 atoms in the primitive cell, 24.64 Å³ per atom, 13.55 g/cm³", "Neighbours: Pt has 2 Pt at 2.82 Å and 6 Pb at 2.95 Å. Pb has 6 Pt at 2.95 Å. The shortest Pb–Pb distance is 3.83 Å.", "Formation energy: −0.236 eV per atom, from fcc Pt (space group Fm-3m, ferromagnetic in LAK, unlike the real metal) and fcc Pb (space group Fm-3m).", "Magnetism: no moments. No lower state came from starting with parallel spins.", "Band gap (LAK): none, so it is a metal. The density of states at the Fermi level, averaged over about 0.1 eV, is 0.52 per eV per atom."]}, "run_times": {"this_calculation": ["VASP, LAK single point, 3 runs (4 atoms, light settings): from 54 s (294 k-points) to 2.1 min (294 k-points, spin-polarised) on 4 vCPUs (AMD EPYC), summing to 4.2 min.", "The learned potential PET-OMat, finite-difference Hessian to precondition DFT's relaxation, 2 runs (4 atoms): 11 to 12 s each on 4 vCPUs.", "VASP, LAK relaxation (4 atoms, 294 k-points, 5 steps): 4.5 min on 4 vCPUs (AMD EPYC).", "VASP, LAK relaxation (4 atoms, 1,440 k-points, 3 steps): 4.2 min on 16 vCPUs (AMD EPYC).", "VASP, LAK single point with band energies (4 atoms, 567 k-points, bands at 114 k-points): 5.4 min on 4 vCPUs (AMD EPYC).", "Together these used 2.1 vCPU-hours."]}}